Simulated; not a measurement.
{"material": "amorphous Ba₀.₇Sc₀.₃O₁.₁₅ on 4H-SiC", "family": "amorphous insulators on GaN and silicon carbide", "design": {"channel": "4H-SiC", "host": "Ba", "guest": "Sc", "share": 0.3, "nitrogen": 0}, "what": "band alignment of amorphous Ba₀.₇Sc₀.₃O₁.₁₅ on 4H-SiC(0001)", "method": "The line-up is the mean of 10 stacks in r²SCAN, and the insulator's edges are the median of 6 vibrating cells in dielectric-dependent PBE0. All were quenched with the learned potential PET-MAD. The channel's edges are HSE06's, with spin–orbit coupling. The code is our DFT code, but for the channel's lattice and spin–orbit shift and the permittivity, which are VASP's. The interfaces are abrupt, with no interlayer. A stack has a gap if r²SCAN gives it over 0.3 eV at its one k-point. The others are averaged in, and the barriers are unsound if they are the majority. The optical permittivity is from r²SCAN in VASP.", "check_against_measurements": {"summary": "Barriers for holes were compared with 18 photoemission values from three groups, mostly of simple oxides on GaN. A change of insulator within one group's values was 0.63 eV off, against 1.03 eV for predicting no change, but among the metal oxides alone it was hardly better than predicting no change. Barriers for electrons failed the same check (1.6 eV off, no better than no change), and oxynitrides, the interface's own dipole and the other properties are unchecked.", "properties": {"barrier for holes": {"bar": "missed, with an error in a change of 0.63 eV, where 0.5 was allowed and predicting no change gives 1.03", "least_change_taken_as_resolved": "0.65 eV"}}, "failed": {"barrier for electrons": "an error in a change of 1.63 eV, against a bar of 0.50 and 1.60 for predicting no change"}}, "known_limit": "Against 12 measured cases on GaN and SiC, ten of this method's conduction edges were within about 0.8 eV, as often high as low. MgO's was about 3 eV too low, and that of an oxide of Al and Ti 1.5 eV too high. So a change in the barrier for electrons between insulators was no better than predicting none.", "caveats": ["By our own rule, a cell is partly crystallised if its cations' strongest Bragg peak is over half a perfect crystal's. Glassy ones have 0.15 to 0.4 of it, and some lie between.", "The hybrid's gaps of these glasses can miss those of real films by about 2 eV either way. Silica's is 9.9 eV against a measured 8.9 (Afanas'ev and Stesmans, 2000), and MgO's barriers on GaN are 2.3 eV for holes and 0.1 for electrons, against a measured 1.2 and 2.8 (Supardan and colleagues, 2019)."], "percent_of_stacks_with_a_gap": 90.0, "channel_gap_ev": 3.137, "values": {"electron_barrier_ev": -0.02, "hole_barrier_ev": 1.342, "insulator_gap_ev": 4.459}, "standard_errors_of_sampling": {"electron_barrier_ev": 0.257, "hole_barrier_ev": 0.219, "insulator_gap_ev": 0.127}, "partly_crystallised_but_counted_with_the_rest": {"stacks": "0 of 10", "cells_of_the_glass": "0 of 6"}, "definitions": "The barrier for holes is the channel's valence edge less the insulator's, and that for electrons is the insulator's conduction edge less the channel's. By our own rule, the glass's valence edge passes over one filled level for every 20 anions, which in oxides usually puts it 0.2 to 0.7 eV under the highest, and with nitrogen can put it further. Its conduction edge passes over up to as many empty levels that are spread over fewer than ten atoms.", "run_times": ["r²SCAN and HSE06 on the channel's crystal in our DFT code (8 atoms): 8 s on 16 vCPUs (Intel Xeon).", "melt, quench and vibrations of the glass with PET-MAD, 6 runs (99 atoms): 1,649 to 1,700 s each on 4 vCPUs (AMD EPYC).", "r²SCAN relaxation of the glass in our DFT code, 6 runs (99 atoms): 242 to 866 s each on 16 vCPUs (AMD EPYC).", "levels of the glass in our DFT code, once with HSE06 and twice with dielectric-dependent PBE0, 6 runs (99 atoms): 362 to 1,234 s each on 16 vCPUs (AMD EPYC, Intel Xeon).", "melt and quench of the insulator on the channel with PET-MAD, 10 runs (266 atoms): 662 to 1,592 s each on 16 vCPUs (AMD EPYC, Intel Xeon).", "r²SCAN relaxation of the stack in our DFT code, 10 runs (362 atoms): 300 to 549 s each on 16 vCPUs (AMD EPYC, Intel Xeon)."]}